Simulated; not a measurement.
{"formula": "VMoIrSi", "space_group": "F-43m", "property": "orbital make-up of the electronic states", "method": {"name": "r²SCAN, with Löwdin's projections of the states", "program": "our DFT code", "known_error": "In our tests on 61 crystals, our DFT code and VASP agreed within 0.05 eV on a centre and 1 point on a share nine times in ten, but another choice of orbitals often changes a share by 10 to 60% of itself, and typically moves a centre by 0.1 eV, or by 0.3 for an early metal's d and 0.7 for a metal's p."}, "notes": ["Our DFT code projects the states on free atoms' orbitals, made orthogonal by Löwdin's method, and our own script averages over energy, so counts and shares are approximate.", "A shell's centre is the mean energy of the middle 80% of its filled states, over all its element's atoms, and its marks are the means around their 10% and 90% points. Its count includes its share of the bonds, so a formally empty shell has one too.", "Energies are from the Fermi level, and states are counted down to −12 eV, or −17 for V 3d, Mo 4d and Si 3p. A shell may have gaps between its marks, so its centre is a mean and needn't be a level. Weight in a distant band can pull a mark far out, and the centre too.", "Densities of states are of both spins, and are converged to about 5%, except beside narrow peaks and in dips. Those at the Fermi level are averaged over about 0.1 eV, so beside a steep edge they take in its tail.", "The rest of the states lies in shells that aren't named, such as most elements' outer s, or in no orbital, as between the atoms. Most metals' empty p shells aren't projected on, so their neighbours' counts and shares take in part of that weight.", "These states are calculated without spin–orbit coupling, which would split Ir 5d."], "structure": {"cell": {"a": 5.999}, "sites": [["V", "4a", 0, 0, 0], ["Mo", "4c", 0.25, 0.25, 0.25], ["Ir", "4d", 0.75, 0.75, 0.75], ["Si", "4b", 0.5, 0.5, 0.5]], "relaxed_in": "r²SCAN", "starting_structure": "a calculated one from the Alexandria database"}, "values": {"filled_shells": {"V 3d": {"electrons_per_atom": 3.7, "centre_eV": -2.76, "lower_mark_eV": -5.6, "upper_mark_eV": -1.0}, "Mo 4d": {"electrons_per_atom": 5.7, "centre_eV": -2.5, "lower_mark_eV": -6.3, "upper_mark_eV": -0.6}, "Ir 5d": {"electrons_per_atom": 8.0, "centre_eV": -4.12, "lower_mark_eV": -6.1, "upper_mark_eV": -1.5}, "Si 3p": {"electrons_per_atom": 2.8, "centre_eV": -5.01, "lower_mark_eV": -7.1, "upper_mark_eV": -2.2}}, "states_at_the_fermi_level_per_eV_per_atom": 0.24, "mean_states_per_eV_per_atom_in_ranges_from_the_fermi_level": {"−1.5 to 0 eV": 0.79, "−0.3 to 0 eV": 0.35, "0 to 0.3 eV": 0.2, "0 to 1.5 eV": 0.91}, "shares_at_the_fermi_level_percent": {"V 3d": 36, "Mo 4d": 32, "Ir 5d": 24, "Si 3p": 2, "the rest": 5}, "states_at_the_fermi_level_per_eV_per_atom_of_its_element": {"V 3d": 0.35, "Mo 4d": 0.3, "Ir 5d": 0.23, "Si 3p": 0.022}}, "ground_state": {"method": "r²SCAN", "program": "our DFT code", "energy_above_hull_meV_per_atom": 96, "magnetic_order": "none"}, "notes_on_the_results": {"notes": ["Within 1.5 eV of the Fermi level the density of states, per eV and atom and averaged over about 0.1 eV, is highest (1.85) at +1.10 eV. It stays above half of that from +0.53 to +1.28 eV. Within 1.5 eV of the Fermi level it is lowest (0.19) at +0.15 eV."]}, "run_times": {"this_property": ["Our DFT code, r²SCAN single point with density of states (4 atoms, 10×10×10 k-mesh, 19×19×19 k-mesh for the density of states): 31 s on 4 vCPUs (Intel Xeon)."]}}